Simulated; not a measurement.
{"formula": "Sc2AuZn3", "space_group": "Fmmm", "property": "electric field gradients and quadrupole couplings", "method": {"name": "r²SCAN", "program": "dft", "known_error": "These runs use's own PAW data, which differ from the ground state's."}, "notes": ["The gradients are for atoms at rest. Vzz is the tensor's principal value of largest size. A coupling is the size of eQVzz/h, for the isotope's tabulated quadrupole moment Q (Stone, IAEA, INDC(NDS)-0833, 2021). A site's number counts its element's sites in the structure's order.", "Spin–orbit coupling is left out, which can move the gradients at and beside Au. In our tests it moved some heavy elements' by next to nothing, and Bi's in Bi₂Se₃ by over half."], "caution": "Some of these results are doubtful; see the notes after them.", "values": {"sites": {"Sc1": {"Vzz_1e21_V_per_m2": 1.2, "asymmetry": 0.87, "isotope": "45Sc", "quadrupole_coupling_size_MHz": 6.38, "highest_NQR_line_MHz": 1.26}, "Sc2": {"Vzz_1e21_V_per_m2": -1.54, "asymmetry": 0.56, "isotope": "45Sc", "quadrupole_coupling_size_MHz": 8.19, "highest_NQR_line_MHz": 1.7}, "Au": {"Vzz_1e21_V_per_m2": 37.3, "asymmetry": 0.03, "Vzz_axis": "along a", "isotope": "197Au", "quadrupole_coupling_size_MHz": 493, "highest_NQR_line_MHz": 247}, "Zn1": {"Vzz_1e21_V_per_m2": 9.74, "asymmetry": 0.13, "isotope": "67Zn", "quadrupole_coupling_size_MHz": 28.7, "highest_NQR_line_MHz": 8.59}, "Zn2": {"Vzz_1e21_V_per_m2": 8.9, "asymmetry": 0.13, "isotope": "67Zn", "quadrupole_coupling_size_MHz": 26.2, "highest_NQR_line_MHz": 7.84}}}, "structure": {"cell": {"a": 6.296, "b": 8.762, "c": 15.172}, "sites": [["Sc", "8f", 0.25, 0.25, 0.25], ["Sc", "8g", 0.247, 0, 0], ["Au", "8i", 0, 0, 0.1665], ["Zn", "8i", 0, 0, 0.3367], ["Zn", "16m", 0, 0.245, 0.4186]], "relaxed_in": "r²SCAN", "starting_structure": "a calculated one from the Alexandria database"}, "ground_state": {"method": "r²SCAN", "program": "dft", "energy_above_hull_meV_per_atom": 1, "magnetic_order": "none"}, "notes_on_the_results": {"notes": ["By Löwdin's projections in the DFT code, Au's d orbitals hold 9.63 electrons, and dxy + dx²−y² − (dxz + dyz)/2 − dz² is −0.04, with z along the axis of Vzz. These counts move charge from anions to cations, so they compare only between sites with like neighbours, and to about 0.03 electron. A positive imbalance makes Vzz more positive, but uneven p orbitals, which aren't counted, often outweigh it.", "The gradient at Au is less sure than the known error says. Those of linear gold(I) were 11 to 38% too small, and those of square-planar gold(III) up to 1.9 mm/s off, most of all where the measured one is near zero.", "At Sc1, Sc2, Zn1 and Zn2, a coarser mesh of k-points may change the gradient by up to a quarter, or by 0.04 × 10²¹ V/m² where it is small.", "Where the asymmetry is near 1, Vzz's sign and axis say little."]}, "run_times": {"this_property": ["r²SCAN single point with electric field gradients (12 atoms, 1,008 k-points): 35 s on 4 vCPUs (Intel Xeon).", "r²SCAN single point with electric field gradients on a coarser k-mesh as a check (12 atoms, 504 k-points): 48 s on 4 vCPUs (Intel Xeon).", "r²SCAN single point (12 atoms, 504 k-points): 14 s on 16 vCPUs (AMD EPYC).", "Together these used 9.3 vCPU-minutes."]}}